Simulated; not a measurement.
{"formula": "Mn4SiO4(TeO3)Cl2", "space_group": "P2_1/m", "property": "electric field gradients and quadrupole couplings", "method": {"name": "r²SCAN+U+rVV10 (U = 1.7 eV on Mn)", "program": "dft", "known_error": "In our tests on 74 crystals, none a known magnet or with a U, 83 quadrupole couplings lay typically 10% from the measured ones, but small ones can be far off, and in four salts with nearly degenerate d orbitals Fe's Mössbauer splittings were mostly 1.6 to 3 times too large."}, "notes": ["The gradients are for atoms at rest. Vzz is the tensor's principal value of largest size. A coupling is the size of eQVzz/h, for the isotope's tabulated quadrupole moment Q (Stone, IAEA, INDC(NDS)-0833, 2021). A site's number counts its element's sites in the structure's order.", "Spin–orbit coupling is left out, which can move the gradients at and beside Te. In our tests it moved some heavy elements' by next to nothing, and Bi's in Bi₂Se₃ by over half.", "The gradients are those of the magnetic state, whose order, uneven filling of the orbitals or slight distortion can give a site a gradient or an asymmetry that the structure's symmetry forbids. Where it makes a site's atoms differ, the largest is given. An NQR line leaves out the hyperfine field of that order, which would split it.", "The remaining notes are on the crystal's structure and ground state.", "In our tests on oxides of divalent Mn or Ni, the gap in r²SCAN with a U was mostly too narrow, by up to 1.8 eV.", "r²SCAN+U+rVV10 can choose the wrong magnetic order, or give one to a crystal that really has none."], "caution": "Some of these results are doubtful; see the notes after them.", "structure": {"cell": {"a": 5.489, "b": 6.384, "c": 12.568, "beta": 94.25}, "sites": [["Mn", "2e", 0.0122, 0.25, 0.3313], ["Mn", "2e", 0.1446, 0.25, 0.8321], ["Mn", "4f", 0.3627, 0.0066, 0.1426], ["Si", "2e", 0.8456, 0.25, 0.0614], ["O", "2e", 0.1277, 0.25, 0.1121], ["O", "2e", 0.4844, 0.25, 0.7526], ["O", "2e", 0.8364, 0.25, 0.9302], ["O", "4f", 0.1065, 0.5446, 0.2807], ["O", "4f", 0.2895, 0.5357, 0.9036], ["Te", "2e", 0.7036, 0.25, 0.6414], ["Cl", "2e", 0.1478, 0.25, 0.5175], ["Cl", "2e", 0.5711, 0.25, 0.3254]], "relaxed_in": "r²SCAN+U+rVV10 (U = 1.7 eV on Mn)", "starting_structure": "a measured one from the Crystallography Open Database"}, "values": {"sites": {"Mn1": {"Vzz_1e21_V_per_m2": -5.17, "asymmetry": 0.12, "isotope": "55Mn", "quadrupole_coupling_size_MHz": 41.2, "highest_NQR_line_MHz": 12.3}, "Mn2": {"Vzz_1e21_V_per_m2": 3.02, "asymmetry": 0.15, "isotope": "55Mn", "quadrupole_coupling_size_MHz": 24.1, "highest_NQR_line_MHz": 7.2}, "Mn3": {"Vzz_1e21_V_per_m2": 6.01, "asymmetry": 0.79, "isotope": "55Mn", "quadrupole_coupling_size_MHz": 47.9, "highest_NQR_line_MHz": 13.1}, "Si": {"Vzz_1e21_V_per_m2": -0.7, "asymmetry": 0.75}, "O1": {"Vzz_1e21_V_per_m2": 5.62, "asymmetry": 0.43, "isotope": "17O", "quadrupole_coupling_size_MHz": 3.48, "highest_NQR_line_MHz": 1.01}, "O2": {"Vzz_1e21_V_per_m2": 10.7, "asymmetry": 0.18, "isotope": "17O", "quadrupole_coupling_size_MHz": 6.61, "highest_NQR_line_MHz": 1.97}, "O3": {"Vzz_1e21_V_per_m2": 3.67, "asymmetry": 0.13, "isotope": "17O", "quadrupole_coupling_size_MHz": 2.27, "highest_NQR_line_MHz": 0.679}, "O4": {"Vzz_1e21_V_per_m2": 10.4, "asymmetry": 0.3, "isotope": "17O", "quadrupole_coupling_size_MHz": 6.41, "highest_NQR_line_MHz": 1.89}, "O5": {"Vzz_1e21_V_per_m2": 5.28, "asymmetry": 0.81, "isotope": "17O", "quadrupole_coupling_size_MHz": 3.27, "highest_NQR_line_MHz": 0.892}, "Te": {"Vzz_1e21_V_per_m2": -44.9, "asymmetry": 0.04}, "Cl1": {"Vzz_1e21_V_per_m2": -5.31, "asymmetry": 0.67, "Vzz_axis": "along b", "isotope": "35Cl", "quadrupole_coupling_size_MHz": 10.5, "highest_NQR_line_MHz": 5.62}, "Cl2": {"Vzz_1e21_V_per_m2": 6.29, "asymmetry": 0.27, "Vzz_axis": "at 14° to its shortest bond (to Mn)", "isotope": "35Cl", "quadrupole_coupling_size_MHz": 12.4, "highest_NQR_line_MHz": 6.28}}}, "ground_state": {"method": "r²SCAN+U+rVV10", "program": "dft", "energy_above_hull_meV_per_atom": 0, "magnetic_order": "antiferromagnetic"}, "notes_on_the_results": {"notes": ["By Löwdin's projections, Cl1's p orbital along the axis of Vzz holds 1.95 electrons, and the two across it 1.85 each on average; Cl2's p orbital along the axis of Vzz holds 1.84 electrons, and the two across it 1.92 each on average. These counts move charge from anions to cations, so they compare only between sites with like neighbours, and to about 0.03 electron. In our tests an imbalance of under 0.2 electron followed the gradient poorly.", "Where the asymmetry is near 1, Vzz's sign and axis say little.", "The remaining notes are on the crystal's structure and ground state.", "In its magnetic order, a distortion shifts atoms by up to 0.01 Å, which is averaged out in the structure that is given."]}, "run_times": {"this_property": ["r²SCAN+U+rVV10 single point with electric field gradients (60 atoms, 60 k-points, spin-polarised): 3.2 min on 16 vCPUs (AMD EPYC).", "r²SCAN+U+rVV10 single point (60 atoms, 60 k-points, spin-polarised): 4.7 min on 16 vCPUs (AMD EPYC).", "Together these used 2.1 vCPU-hours."]}}